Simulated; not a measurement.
{"formula": "MnPd9Sb2", "space_group": "P4/mmm", "property": "Bader charges", "method": {"name": "r²SCAN, with Bader's analysis of the density", "program": "our DFT code", "known_error": "In our tests on over 100 crystals, our DFT code's and VASP's mean charges of an element differed by 0.01 e in the median, and by about 0.3 e at most, in perchlorates, where our DFT code's match a calculation with all the electrons."}, "notes": ["Sites are numbered by element in the order of the structure's list, and are given only where an element's atoms differ by 0.05 e or more.", "A Bader charge is not an oxidation state: in a salt it's usually smaller, and in an alloy it also counts how the atoms share the space.", "Our own script averages the atoms' charges, and gives any maximum of the density on a bond between two like atoms of a non-metal or metalloid to those atoms.", "Electrons between the atoms, as in an electride, count as an atom's unless the density has a maximum there.", "The values leave out spin–orbit coupling.", "The remaining notes are on the crystal's structure and ground state.", "r²SCAN can give a metal moments that are too large, or that the real one lacks, and can choose the wrong order."], "caution": "The crystal's structure or ground state is in some doubt; see the notes after the results.", "values": {"mean_charges_e": {"Mn": 0.95, "Pd": -0.26, "Sb": 0.68}, "charges_of_unlike_sites_e": {"Pd1": -0.32, "Pd2": -0.19, "Pd3": -0.22, "Pd4": -0.29}, "mean_basin_volumes_Å3": {"Mn": 11.3, "Pd": 16.0, "Sb": 16.9}}, "structure": {"cell": {"a": 3.984, "c": 11.929}, "sites": [["Mn", "1a", 0, 0, 0], ["Pd", "1c", 0.5, 0.5, 0], ["Pd", "2e", 0, 0.5, 0.5], ["Pd", "2h", 0.5, 0.5, 0.3346], ["Pd", "4i", 0, 0.5, 0.1623], ["Sb", "2g", 0, 0, 0.3234]], "relaxed_in": "r²SCAN", "starting_structure": "a calculated one from the Alexandria database"}, "ground_state": {"method": "r²SCAN", "program": "our DFT code", "energy_above_hull_meV_per_atom": 17, "magnetic_order": "antiferromagnetic", "kind_of_order_is_decided_in_this_method": false}, "notes_on_the_results": {"notes": ["The remaining notes are on the crystal's structure and ground state.", "The magnetic order is undecided, since the lowest states are too close to rank with confidence."]}, "run_times": {"this_property": ["Our DFT code, r²SCAN single point with Bader charges (24 atoms, 324 k-points, spin-polarised): 83 s on 16 vCPUs (Intel Xeon)."]}}